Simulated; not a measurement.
{"material": "amorphous Ta₇₂Zr₂₃Nb₅ oxide", "nominal_atomic_percent": {"Nb": 1.48, "O": 70.46, "Ta": 21.27, "Zr": 6.79}, "how_its_cells_were_made": "The learned potential PET-MAD-S 1.6 cooled 6 melts of about 99 atoms (starting temperature 4000 to 4500 K) at 88 to 99 K/ps, with its pressure corrected to DFT's, to 45% of their starting temperature, and then to 300 K in a few ps. VASP, in r²SCAN+rVV10 without spin, then relaxed each glass's atoms and volume at 0 K. Springs kept the hot anions from pairing. So fast a quench leaves more disorder than a real glass has, and the composition may really crystallise or unmix.", "cell": "Number 2 of 5. One cell's values scatter about the glass's.", "atoms_in_the_cell": {"Nb": 2, "O": 72, "Ta": 22, "Zr": 6}, "structure": {"method": "A learned potential's quench, last relaxed in r²SCAN+rVV10 by our DFT code.", "cubic_cell_side_angstrom": 11.318, "positions_angstrom": {"Nb": [[3.08, 1.96, 2.78], [8.51, 9.65, 6.22]], "O": [[3.52, 6.59, 2.21], [8.7, 3.7, 6.55], [2.41, 6.37, 6.07], [7.4, 8.03, 5.8], [3.53, 1.87, 9.67], [3.74, 7.75, 11.03], [6.99, 5.25, 3.01], [9.22, 0.08, 1.47], [0.63, 4.53, 0.28], [1.53, 5.67, 8.9], [9.32, 6.22, 4.73], [4.7, 2.48, 1.66], [7.01, 1.7, 7.91], [2.12, 0.37, 7.83], [1.19, 8.02, 0.16], [6.25, 9.84, 6.85], [1.06, 10.42, 5.58], [5.87, 7.6, 3.94], [5.61, 10.05, 4.17], [3.68, 9.75, 6.29], [5.66, 2.86, 10.12], [4.08, 9.5, 1.74], [10.53, 6.19, 10.04], [1.48, 5.43, 3.32], [6.53, 10.72, 10.33], [9.44, 3.66, 9.81], [0.07, 0.26, 8.9], [8.91, 0.39, 10.17], [10.93, 4.13, 4.98], [6.78, 10.43, 1.62], [10.62, 6.3, 1.97], [3.56, 8.27, 4.39], [3.57, 4.71, 0.03], [6.76, 7.83, 8.91], [4.79, 0.04, 8.31], [1.04, 8.02, 3.95], [0.36, 0.26, 0.22], [2.53, 1.9, 0.65], [8.2, 9.85, 8.28], [2.6, 10.38, 10.3], [9.84, 1.19, 7.13], [6.75, 4.96, 8.87], [11.02, 4.32, 7.72], [8.01, 11.25, 5.64], [10.45, 8.98, 1.93], [1.44, 2.91, 2.94], [4.2, 5.28, 4.45], [6.69, 2.44, 5.23], [9.62, 9.15, 4.8], [8.67, 6.23, 7.38], [6.61, 5.35, 5.83], [6.15, 5.38, 0.24], [8.55, 4.85, 0.7], [4.45, 8.97, 8.91], [7.43, 2.11, 0.41], [8.47, 7.54, 0.23], [10.33, 10.05, 7.17], [5.16, 7.21, 6.8], [11.1, 6.79, 6.73], [0.65, 1.74, 5.66], [9.29, 1.93, 4.61], [8.22, 7.51, 2.87], [0.01, 0.56, 3.25], [10.33, 9.19, 10.25], [5.93, 7.53, 1.36], [0.91, 2.82, 9.69], [2.96, 0.27, 3.42], [1.79, 8.68, 8.09], [1.59, 9.92, 1.99], [10.32, 3.35, 2.47], [3.95, 2.67, 4.23], [4.59, 3.03, 7.17]], "Ta": [[7.59, 6.33, 1.33], [2.82, 6.43, 4.16], [8.23, 1.89, 6.29], [5.28, 8.66, 5.61], [1.41, 6.88, 7.55], [5.74, 9.2, 2.51], [10.97, 2.39, 4.1], [3.14, 10.04, 8.05], [4.44, 6.36, 0.67], [5.22, 1.88, 8.47], [2.56, 9.18, 0.43], [0.33, 0.33, 6.85], [10.0, 5.09, 6.37], [9.85, 10.5, 9.11], [7.4, 6.42, 4.37], [6.85, 6.35, 7.69], [0.27, 4.62, 2.05], [6.21, 9.67, 8.79], [7.72, 0.32, 0.35], [4.03, 2.91, 11.29], [11.0, 10.83, 1.76], [11.18, 4.42, 9.62]], "Zr": [[1.6, 1.08, 10.11], [5.23, 3.7, 5.37], [2.17, 9.77, 4.1], [10.49, 7.52, 0.13], [7.6, 3.88, 10.57], [10.37, 7.75, 3.59]]}}, "density": {"method": "The volume that VASP's r²SCAN+rVV10 gave after the learned potential's quench.", "known_error": "It was 4% from the measured density (root mean square) in 45 oxide glasses and dense films.", "g_per_cm3": 6.72}, "thermal_conductivity": {"method": "Calculated by the harmonic theory of Allen and Feldman, in r²SCAN+rVV10 without spin, by our plane-wave PAW DFT code. That relaxed the cell's atoms again at its volume, to 0.003 eV/Å, and found its force constants by perturbation theory, at 500 eV and Γ. They were interpolated to 4×4×4 wavevectors, with the long-ranged forces of the Born charges. A mode's diffusivity sums its couplings to the others by the heat flux, and we gave that sum's delta function a Gaussian's standard deviation of 1.1 meV, which is four spacings of the lower half of the modes. The modes have Bose–Einstein statistics, and the structure is frozen at every temperature. Anharmonicity, the long free paths of sound waves, any electrons' heat and a film's interfaces are left out.", "known_error": "It usually reads low, and it failed its check on films. For about 55 bulk oxide glasses at room temperature, it gave a median 0.8 of the measured value, and 0.65 to 1.1 for eight in ten. About a quarter of those were measured as diffusivities, which we multiplied by our own heat capacities. For 19 oxide and nitride films the median was 0.8 too, but that range was 0.5 to 1.6, and it predicted the changes between one laboratory's films no better than assuming none. In–Zn and In–Ga–Zn oxides read 0.45 to 0.75, and no oxide of Hf or Zr could be checked. Other temperatures are nearly unchecked, and the cold values can be much lower still, as Si₃N₄'s was at 100 K.", "at_300_k_w_per_m_k": 0.717, "along_x_y_and_z_at_300_k_w_per_m_k": [0.765, 0.682, 0.703], "by_temperature_w_per_m_k": {"100 K": 0.383, "150 K": 0.509, "200 K": 0.6, "250 K": 0.666, "300 K": 0.717, "400 K": 0.783, "500 K": 0.823, "600 K": 0.847}}, "dielectric_response": {"method": "Perturbation theory in r²SCAN+rVV10 by our DFT code, on a shifted 2×2×2 mesh, with the ions' part from the harmonic modes at Γ. One soft mode can dominate that part in a cell.", "known_error": "These weren't themselves checked against measurements. In 356 oxide cells both constants were a median 2% above those of a method in VASP, whose static constant erred by about 25% against measured oxides. That one was 1.6 to 1.8 times too high for five of nine films with much La or Zr, and only 0.4 to 0.6 of the four highest measured constants, those of Nb₂O₅, SrTa₂O₆, LaLuO₃ and a bismuth borate.", "electronic_dielectric_constant": 4.2, "static_dielectric_constant": 18.4, "mean_born_charges_e": {"Nb": 5.39, "O": -2.47, "Ta": 6.0, "Zr": 5.84}}, "notes_on_the_results": {"remarks": ["One melt gave no relaxation. The relaxation stalled."]}, "run_times": ["r²SCAN+rVV10 relaxation, perturbation theory with a field and Allen–Feldman sums in our DFT code (102 atoms): 560 s on 16 vCPUs (AMD EPYC)."]}